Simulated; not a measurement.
{"formula": "SbSeI", "space_group": "Pnma", "property": "the electronic and static permittivities, Born charges and optical vibrations at Γ", "method": {"name": "the dielectric response, starting from the crystal as relaxed in HSE06+D3", "program": "our DFT code", "run_in": "HSE06+D3", "by_quantity": ["birefringence: HSE06+D3, of the electrons alone, at long wavelengths; in size", "refractive index: HSE06+D3, of the electrons alone, at long wavelengths"], "in_general": "Perturbation theory gives the electronic permittivity and, except in most magnets, the Born charges. Where it can't take the ground state's functional, another stands in. Harmonic vibrations give the ions' part. Against measurements, r²SCAN's electronic permittivity was typically 5% off (HSE06's 2%), at worst 31% high or 66% low, and the top frequency 3%. Across 120 crystals, r²SCAN's static permittivity was typically 4% off below 20, and 21% above. Our DFT code gives the electrons' response and force constants. A repeat uses VASP. Our own scripts take slopes where runs give only forces or Berry phases, impose symmetry and sum rules, find the modes, and apply Gonze and Lee's formulas.", "caveats": ["Our DFT code calculated the response to a field and the vibrations at Γ by perturbation theory in HSE06+D3, for the relaxed crystal. The force constants come from a coarser k-mesh than usual, and are corrected by the change that r²SCAN shows between the two. The field's k-mesh was a little too coarse. So the response is corrected by two thirds of the change that r²SCAN shows from that mesh to a converged one, since HSE06's electronic permittivity changed by about that share in our tests."]}, "structure": {"cell": {"a": 8.507, "b": 4.065, "c": 10.234}, "sites": [["Sb", "4c", 0.125, 0.25, 0.1289], ["Se", "4c", 0.3331, 0.25, 0.4494], ["I", "4c", 0.0145, 0.25, 0.672]], "relaxed_in": "HSE06+D3", "starting_structure": "a measured one from the Crystallography Open Database"}, "values": {"electronic_permittivity": 10.56, "static_permittivity": 54.9, "refractive_index": 3.25, "birefringence": 0.799, "lowest_optical_vibration_at_Γ_in_cm⁻¹": 30, "highest_vibration_at_Γ_without_the_longitudinal_shift_in_cm⁻¹": 224, "highest_vibration_at_Γ_with_the_longitudinal_shift_in_cm⁻¹": 231}, "notes_on_the_results": {"notes": ["Our DFT code calculated the response to a field and the vibrations at Γ by perturbation theory in HSE06+D3, for the relaxed crystal. The force constants come from a coarser k-mesh than usual, and are corrected by the change that r²SCAN shows between the two. The field's k-mesh was a little too coarse. So the response is corrected by two thirds of the change that r²SCAN shows from that mesh to a converged one, since HSE06's electronic permittivity changed by about that share in our tests. Uncorrected, its mean is 10.45.", "Electronic permittivity ε∞, with the ions held: 8.15 along a, 13.35 along b and 10.19 along c, with a mean of 10.56. Well below the gap and above the vibrations, the mean gives a refractive index of 3.250, and the birefringence is 0.799.", "Born charges in e, as means over directions: Sb +4.44 (principal values +2.25, +4.16 and +6.92), Se −2.00 (principal values −3.53, −1.83 and −0.65), I −2.44 (principal values −3.39, −3.03 and −0.91).", "Static permittivity, with the ions free and the cell held: 11.3 along a, 131 along b and 22.0 along c, with a mean of 54.9. Of the 44.3 that the ions add to the mean, 37.6 comes from the vibration at 48 cm⁻¹ (kinetic energy 53% Sb and 47% I). The lowest vibration that adds 0.1 or more is at 37 cm⁻¹ (49% I, 31% Sb and 20% Se), and adds 0.19. The polar vibrations' mean frequency, weighted by what each adds and taken over inverse squares, is 50 cm⁻¹.", "Optical vibrations at Γ, without the longitudinal shift, run from 30 to 224 cm⁻¹, and number 33. The lowest one's kinetic energy is 73% Sb and 19% Se, and the highest one's 62% Se and 38% Sb. With the field that a long polar wave brings, the highest frequency in any direction is 231 cm⁻¹."]}, "run_times": {"this_calculation": ["Our DFT code, HSE06+D3 DFPT Γ-point phonons with their ground state (12 atoms, 12 k-points): 11 min on 16 vCPUs (AMD EPYC).", "Our DFT code, r²SCAN DFPT Γ-point phonons with their ground state, 2 runs (12 atoms): 65 s (12 k-points) and 2.2 min (40 k-points) on 16 vCPUs (AMD EPYC).", "Our DFT code, HSE06 single point (12 atoms, 12 k-points): 82 s on 16 vCPUs (Intel Xeon).", "Our DFT code, HSE06 DFPT permittivity and Born charges with their ground state (12 atoms, 12 k-points): 9.1 min on 16 vCPUs (AMD EPYC).", "Our DFT code, HSE06 DFPT permittivity and Born charges with their ground state (12 atoms, 72 k-points): 6.2 h on 32 vCPUs (AMD EPYC).", "Our DFT code, r²SCAN DFPT permittivity and Born charges with their ground state (12 atoms, 12 k-points): 4.2 min on 4 vCPUs (AMD EPYC).", "Our DFT code, r²SCAN DFPT permittivity and Born charges with their ground state, 2 runs (12 atoms): 4.0 min (72 k-points) and 8.0 min (40 k-points, 1,152-point k-mesh for the field's response in a reduced basis) on 16 vCPUs.", "Together these used 210 vCPU-hours."]}}